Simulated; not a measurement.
{"formula": "GdY2SbO7", "space_group": "Cmcm", "property": "magnetic ground state among collinear orders", "method": {"name": "r²SCAN", "program": "dft", "known_error": "On compounds whose moments are Gd's in our tests, it told rightly whether a magnet has a net moment or is an antiferromagnet in 74 of 88, and gave a net moment to 14 of the 68 antiferromagnets. Its competing phases and elements may have used any of our builds. Put on one zero, their energies agreed within 0.13 meV per atom in nine of ten, but about one magnetic run in fifty ended in another state."}, "notes": ["The moments are spins alone, and a site's is that within a sphere whose radius is about 0.4 of its atom's shortest bond.", "The values with spin–orbit coupling rest on a further run, with no atom moved and the spins started along c. All the others leave it out.", "The gap in r²SCAN is typically 20 to 30% too narrow, by our tests."], "caution": "Some of these results are doubtful; see the notes after them.", "structure": {"cell": {"a": 7.45, "b": 10.514, "c": 7.498}, "sites": [["Gd", "4a", 0, 0, 0], ["Y", "8g", 0.2343, 0.2655, 0.25], ["Sb", "4b", 0, 0.5, 0], ["O", "4c", 0, 0.1391, 0.25], ["O", "4c", 0, 0.4328, 0.25], ["O", "4c", 0, 0.8677, 0.25], ["O", "16h", 0.1949, 0.3751, 0.5298]], "relaxed_in": "r²SCAN", "starting_structure": "a calculated one from the Open Quantum Materials Database"}, "values": {"magnetic_order": "antiferromagnetic", "kind_of_order_is_decided_in_this_method": true, "net_moment_μB_per_formula_unit": 0.0, "site_moments_μB": {"Gd": [6.87, -6.87]}, "with_spin_orbit": {"sizes_of_spin_moments_μB": {"Gd": 6.85}}, "without_it_on_the_same_k_points": {"sizes_of_spin_moments_μB": {"Gd": 6.87}}, "list_of_orders": [{"order": "the ground state's order (spins opposed in all of the Gd–Gd pairs at 3.75 Å and none at 6.44 Å)", "energy_meV_per_magnetic_atom": -1.5}, {"order": "spins opposed in all of the Gd–Gd pairs at 3.75 Å and half at 6.44 Å", "energy_meV_per_magnetic_atom": -1.5}, {"order": "spins opposed in all of the Gd–Gd pairs at 3.75 Å and all at 6.44 Å", "energy_meV_per_magnetic_atom": -1.5}, {"order": "spins opposed in half of the Gd–Gd pairs at 3.75 Å and none at 6.44 Å", "energy_meV_per_magnetic_atom": -0.7}, {"order": "parallel spins", "energy_meV_per_magnetic_atom": 0}]}, "ground_state": {"method": "r²SCAN", "program": "dft", "energy_above_hull_meV_per_atom": 0}, "notes_on_the_results": {"notes": ["By their coarse meshes of k-points, the list's energies can be several meV off.", "Spins are opposed in all of the Gd–Gd pairs at 3.75 Å. The spins form alternating (001) layers, 3.7 Å apart.", "This is the lowest state found from nine collinear starts. The list's distances and energies, per Gd, are from rougher runs with fewer k-points, on the structure relaxed from parallel spins. With the full k-points, and relaxed only where that promised a gain, this state lies 1.5 meV per Gd below parallel spins. Relaxing this order promised next to no gain, so its structure is the one to which the parallel start relaxed. The list leaves out further states, from −0.7 up."]}}